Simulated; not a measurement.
{"formula": "C13H13F3N2O4S", "space_group": "P-1", "property": "electric field gradients and quadrupole couplings", "method": {"name": "r²SCAN+rVV10", "program": "dft", "known_error": "In our tests on 74 crystals, 83 quadrupole couplings of various elements lay typically 10% from the measured ones, and within 25% four times in five, though small ones can be far off."}, "notes": ["The gradients are for atoms at rest. Vzz is the tensor's principal value of largest size. A coupling is the size of eQVzz/h, for the isotope's tabulated quadrupole moment Q (Stone, IAEA, INDC(NDS)-0833, 2021). A site's number counts its element's sites in the structure's order.", "Our tests had no ²H, and no ¹⁴N in a molecule. Where water or a CH₃, NH₃ or NH₄ group turns, a measured coupling is an average, and can be far smaller.", "The remaining notes are on the crystal's structure and ground state.", "In a crystal of molecules, the gap in r²SCAN+rVV10 was typically 35 to 45% narrower than by G₀W₀ in our tests."], "values": {"sites": {"C1": {"Vzz_1e21_V_per_m2": 3.6, "asymmetry": 0.0}, "C2": {"Vzz_1e21_V_per_m2": 1.56, "asymmetry": 0.52}, "C3": {"Vzz_1e21_V_per_m2": -3.01, "asymmetry": 0.08}, "C4": {"Vzz_1e21_V_per_m2": 2.05, "asymmetry": 0.64}, "C5": {"Vzz_1e21_V_per_m2": 3.05, "asymmetry": 0.17}, "C6": {"Vzz_1e21_V_per_m2": 4.53, "asymmetry": 0.05}, "C7": {"Vzz_1e21_V_per_m2": 4.34, "asymmetry": 0.06}, "C8": {"Vzz_1e21_V_per_m2": 2.98, "asymmetry": 0.11}, "C9": {"Vzz_1e21_V_per_m2": 3.96, "asymmetry": 0.42}, "C10": {"Vzz_1e21_V_per_m2": 3.2, "asymmetry": 0.03}, "C11": {"Vzz_1e21_V_per_m2": -2.87, "asymmetry": 0.1}, "C12": {"Vzz_1e21_V_per_m2": 3.25, "asymmetry": 0.18}, "C13": {"Vzz_1e21_V_per_m2": -4.17, "asymmetry": 0.0}, "H1": {"Vzz_1e21_V_per_m2": 2.75, "asymmetry": 0.09, "isotope": "2H", "quadrupole_coupling_size_MHz": 0.19, "highest_NQR_line_MHz": 0.147}, "H2": {"Vzz_1e21_V_per_m2": 2.8, "asymmetry": 0.05, "isotope": "2H", "quadrupole_coupling_size_MHz": 0.193, "highest_NQR_line_MHz": 0.147}, "H3": {"Vzz_1e21_V_per_m2": 2.79, "asymmetry": 0.09, "isotope": "2H", "quadrupole_coupling_size_MHz": 0.193, "highest_NQR_line_MHz": 0.149}, "H4": {"Vzz_1e21_V_per_m2": 2.66, "asymmetry": 0.09, "isotope": "2H", "quadrupole_coupling_size_MHz": 0.184, "highest_NQR_line_MHz": 0.142}, "H5": {"Vzz_1e21_V_per_m2": 2.79, "asymmetry": 0.12, "isotope": "2H", "quadrupole_coupling_size_MHz": 0.193, "highest_NQR_line_MHz": 0.15}, "H6": {"Vzz_1e21_V_per_m2": 2.77, "asymmetry": 0.1, "isotope": "2H", "quadrupole_coupling_size_MHz": 0.192, "highest_NQR_line_MHz": 0.148}, "H7": {"Vzz_1e21_V_per_m2": 2.81, "asymmetry": 0.07, "isotope": "2H", "quadrupole_coupling_size_MHz": 0.194, "highest_NQR_line_MHz": 0.149}, "H8": {"Vzz_1e21_V_per_m2": 2.79, "asymmetry": 0.08, "isotope": "2H", "quadrupole_coupling_size_MHz": 0.193, "highest_NQR_line_MHz": 0.148}, "H9": {"Vzz_1e21_V_per_m2": 2.77, "asymmetry": 0.05, "isotope": "2H", "quadrupole_coupling_size_MHz": 0.192, "highest_NQR_line_MHz": 0.146}, "H10": {"Vzz_1e21_V_per_m2": 2.72, "asymmetry": 0.08, "isotope": "2H", "quadrupole_coupling_size_MHz": 0.188, "highest_NQR_line_MHz": 0.145}, "H11": {"Vzz_1e21_V_per_m2": 2.76, "asymmetry": 0.09, "isotope": "2H", "quadrupole_coupling_size_MHz": 0.191, "highest_NQR_line_MHz": 0.147}, "H12": {"Vzz_1e21_V_per_m2": 2.89, "asymmetry": 0.06, "isotope": "2H", "quadrupole_coupling_size_MHz": 0.2, "highest_NQR_line_MHz": 0.153}, "H13": {"Vzz_1e21_V_per_m2": 2.9, "asymmetry": 0.06, "isotope": "2H", "quadrupole_coupling_size_MHz": 0.201, "highest_NQR_line_MHz": 0.153}, "O1": {"Vzz_1e21_V_per_m2": 11.6, "asymmetry": 0.31, "isotope": "17O", "quadrupole_coupling_size_MHz": 7.18, "highest_NQR_line_MHz": 2.12}, "O2": {"Vzz_1e21_V_per_m2": -18.1, "asymmetry": 0.23, "isotope": "17O", "quadrupole_coupling_size_MHz": 11.2, "highest_NQR_line_MHz": 3.33}, "O3": {"Vzz_1e21_V_per_m2": 11.6, "asymmetry": 0.36, "isotope": "17O", "quadrupole_coupling_size_MHz": 7.19, "highest_NQR_line_MHz": 2.1}, "O4": {"Vzz_1e21_V_per_m2": 11.7, "asymmetry": 0.35, "isotope": "17O", "quadrupole_coupling_size_MHz": 7.25, "highest_NQR_line_MHz": 2.12}, "N1": {"Vzz_1e21_V_per_m2": -3.76, "asymmetry": 0.28, "Vzz_axis": "at 85° to its shortest bond (to C)", "isotope": "14N", "quadrupole_coupling_size_MHz": 1.86, "highest_NQR_line_MHz": 1.52}, "N2": {"Vzz_1e21_V_per_m2": -3.58, "asymmetry": 0.36, "Vzz_axis": "at 87° to its shortest bond (to C)", "isotope": "14N", "quadrupole_coupling_size_MHz": 1.77, "highest_NQR_line_MHz": 1.48}, "S": {"Vzz_1e21_V_per_m2": 3.08, "asymmetry": 0.11, "isotope": "33S", "quadrupole_coupling_size_MHz": 5.18, "highest_NQR_line_MHz": 2.59}, "F1": {"Vzz_1e21_V_per_m2": 26.8, "asymmetry": 0.01}, "F2": {"Vzz_1e21_V_per_m2": 27.0, "asymmetry": 0.01}, "F3": {"Vzz_1e21_V_per_m2": 27.1, "asymmetry": 0.02}}}, "structure": {"cell": {"a": 6.142, "b": 8.673, "c": 13.71, "alpha": 79.62, "beta": 89.44, "gamma": 74.73}, "sites": [["C", "2i", 0.0425, 0.1972, 0.103], ["C", "2i", 0.0389, 0.7158, 0.2795], ["C", "2i", 0.0913, 0.3083, 0.569], ["C", "2i", 0.0974, 0.7705, 0.0937], ["C", "2i", 0.1306, 0.1628, 0.9353], ["C", "2i", 0.163, 0.4638, 0.7889], ["C", "2i", 0.1949, 0.8489, 0.4018], ["C", "2i", 0.1994, 0.1458, 0.0337], ["C", "2i", 0.1803, 0.7572, 0.1961], ["C", "2i", 0.1851, 0.7366, 0.9258], ["C", "2i", 0.1914, 0.3918, 0.622], ["C", "2i", 0.2551, 0.7218, 0.0235], ["C", "2i", 0.4016, 0.8811, 0.6712], ["H", "2i", 0.0185, 0.4958, 0.8344], ["H", "2i", 0.0979, 0.1864, 0.1793], ["H", "2i", 0.1253, 0.8888, 0.469], ["H", "2i", 0.1119, 0.2885, 0.4935], ["H", "2i", 0.1978, 0.5734, 0.7482], ["H", "2i", 0.1955, 0.9534, 0.3449], ["H", "2i", 0.2529, 0.1226, 0.8813], ["H", "2i", 0.3118, 0.3896, 0.8332], ["H", "2i", 0.309, 0.6965, 0.8725], ["H", "2i", 0.3102, 0.4632, 0.6015], ["H", "2i", 0.3659, 0.7714, 0.4179], ["H", "2i", 0.3754, 0.0921, 0.057], ["H", "2i", 0.4313, 0.6702, 0.0468], ["O", "2i", 0.1766, 0.2542, 0.3471], ["O", "2i", 0.3616, 0.781, 0.2152], ["O", "2i", 0.3824, 0.3961, 0.2234], ["O", "2i", 0.4509, 0.3842, 0.401], ["N", "2i", 0.0511, 0.7558, 0.3698], ["N", "2i", 0.1096, 0.3758, 0.715], ["S", "2i", 0.3771, 0.311, 0.3244], ["F", "2i", 0.1979, 0.8542, 0.6869], ["F", "2i", 0.3904, 0.9777, 0.5822], ["F", "2i", 0.443, 0.9627, 0.7401]], "relaxed_in": "r²SCAN+rVV10", "starting_structure": "a measured one from the Crystallography Open Database"}, "ground_state": {"method": "r²SCAN+rVV10", "program": "dft", "energy_above_hull_meV_per_atom": 283, "magnetic_order": "none"}, "notes_on_the_results": {"notes": ["By Löwdin's projections, N1's p orbital along the axis of Vzz holds 1.41 electrons, and the two across it 1.20 each on average; N2's p orbital along the axis of Vzz holds 1.40 electrons, and the two across it 1.20 each on average. These counts move charge from anions to cations, so they compare only between sites with like neighbours, and to about 0.03 electron. In our tests such counts followed large changes of a gradient, but not always those of about 10%.", "The remaining notes are on the crystal's structure and ground state.", "Its volume ends 8% smaller than in the measured structure from which it began. The calculation leaves out thermal and zero-point expansion."]}, "run_times": {"this_property": ["r²SCAN+rVV10 single point with electric field gradients (72 atoms, 64 k-points): 53 s on 16 vCPUs (Intel Xeon).", "r²SCAN+rVV10 single point (72 atoms, 64 k-points): 61 s on 16 vCPUs (Intel Xeon).", "Together these used 30 vCPU-minutes."]}}